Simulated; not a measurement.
{"formula": "Rb2HgAuI6", "space_group": "C2/m", "property": "orbital make-up of the electronic states", "method": {"name": "r²SCAN+rVV10, with Löwdin's projections of the states", "program": "our DFT code", "known_error": "In our tests on 61 crystals, our DFT code and VASP agreed within 0.05 eV on a centre and 1 point on a share nine times in ten, but another choice of orbitals often changes a share by 10 to 60% of itself, and typically moves a centre by 0.1 eV, or by 0.3 for an early metal's d and 0.7 for a metal's p."}, "notes": ["Our DFT code projects the states on free atoms' orbitals, made orthogonal by Löwdin's method, and our own script averages over energy, so counts and shares are approximate.", "A shell's centre is the mean energy of the middle 80% of its filled states, over all its element's atoms, and its marks are the means around their 10% and 90% points. Its count includes its share of the bonds, so a formally empty shell has one too.", "Energies are from the valence-band top, and states are counted down to −12 eV, or −17 for Rb 4p, Hg 5d and I 5p. A shell may have gaps between its marks, so its centre is a mean and needn't be a level. Weight in a distant band can pull a mark far out, and the centre too.", "The shares of the highest filled and the lowest empty state are means over any states that are degenerate with them. Those within 0.3 eV can differ, since a flatter band nearby can outweigh that state.", "The rest of the states lies in shells that aren't named, such as most elements' outer s, or in no orbital, as between the atoms. Most metals' empty p shells aren't projected on, so their neighbours' counts and shares take in part of that weight.", "The remaining notes are on the crystal's structure and ground state.", "r²SCAN+rVV10 can choose the wrong magnetic order, or give one to a crystal that really has none."], "caution": "The crystal's structure or ground state is in some doubt; see the notes after the results.", "structure": {"cell": {"a": 13.155, "b": 7.94, "c": 9.018, "beta": 119.3}, "sites": [["Rb", "4i", 0.2191, 0, 0.7147], ["Hg", "2a", 0, 0, 0], ["Au", "2d", 0, 0.5, 0.5], ["I", "4i", 0.2319, 0, 0.134], ["I", "8j", 0.048, 0.2563, 0.3255]], "relaxed_in": "r²SCAN+rVV10", "starting_structure": "a calculated one from the Alexandria database"}, "values": {"filled_shells": {"Rb 4p": {"electrons_per_atom": 6.0, "centre_eV": -11.04, "lower_mark_eV": -11.1, "upper_mark_eV": -11.0}, "Hg 5d": {"electrons_per_atom": 9.9, "centre_eV": -7.37, "lower_mark_eV": -7.8, "upper_mark_eV": -6.9}, "Au 5d": {"electrons_per_atom": 9.5, "centre_eV": -4.04, "lower_mark_eV": -5.1, "upper_mark_eV": -2.1}, "I 5p": {"electrons_per_atom": 5.5, "centre_eV": -2.41, "lower_mark_eV": -4.6, "upper_mark_eV": -1.3}}, "shares_within_0.3_eV_of_the_valence_band_top_percent": {"I 5p": 73, "Au 5d": 21, "Hg 5d": 1, "the rest": 5}, "shares_within_0.3_eV_of_the_conduction_band_bottom_percent": {"I 5p": 71, "Au 5d": 23, "Hg 5d": 1, "the rest": 5}, "shares_of_the_highest_filled_state_percent": {"I 5p": 76, "Au 5d": 19, "Hg 5d": 3, "the rest": 3}, "shares_of_the_lowest_empty_state_percent": {"I 5p": 68, "Au 5d": 25, "Hg 5d": 1, "the rest": 7}}, "ground_state": {"method": "r²SCAN+rVV10", "program": "our DFT code", "energy_above_hull_meV_per_atom": 41, "magnetic_order": "antiferromagnetic"}, "notes_on_the_results": {"notes": ["The highest energy at which Rb 4p holds most of the states is −10.97 eV, and the next band begins 3.15 eV above that.", "These states are calculated without spin–orbit coupling, which would split Au 5d, Hg 5d, I 5p and Rb 4p.", "The remaining notes are on the crystal's structure and ground state.", "The ground state's band edges weren't searched for again with spin–orbit coupling, so its gap with that may be too wide.", "In r²SCAN+rVV10, a gap as narrow as this crystal's is often half the real one, or less."]}, "run_times": {"this_property": ["Our DFT code, r²SCAN+rVV10 single point with density of states (20 atoms, 60 k-points, 280-point k-mesh for the density of states, spin-polarised): 14 min on 16 vCPUs (Intel Xeon)."]}}